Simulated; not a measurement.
{"formula": "EuGaF6", "space_group": "Fm-3m", "property": "band gap", "method": {"name": "HSE06, without phonons or spin–orbit coupling", "program": "dft", "known_error": "We have no test on trivalent europium, whose empty 4f level may set the gap, and in our tests on three chalcogenides of divalent europium, whose gaps start from 4f levels, HSE06 was 1 to 1.5 eV narrower than the measured gap."}, "notes": ["The least direct gap is taken within one spin.", "HSE06 with spin–orbit coupling isn't set up here for magnets.", "Spin–orbit coupling, which is left out, splits a partly filled f shell, and may change this gap markedly.", "The remaining notes are on the crystal's structure and ground state.", "r²SCAN puts Eu's filled 4f levels too high, which narrows the gap of a compound of divalent Eu or closes it, and its volume can be 5% too small. It also binds trivalent Eu too weakly, by about 0.6 eV for each Eu atom beyond its usual error, in our test against measurement.", "r²SCAN can choose the wrong magnetic order, or give one to a crystal that really has none."], "caution": "The crystal's structure or ground state is in some doubt; see the notes after the results.", "structure": {"cell": {"a": 8.229}, "sites": [["Eu", "4a", 0, 0, 0], ["Ga", "4b", 0.5, 0.5, 0.5], ["F", "24e", 0.2707, 0, 0]], "relaxed_in": "r²SCAN", "starting_structure": "a calculated one from the Alexandria database"}, "values": {"band_gap_eV": 5.11, "gap_type": "indirect", "least_direct_gap_eV": 5.17, "least_direct_gap_at": "L", "band_gap_with_spin_orbit_eV": null}, "ground_state": {"method": "r²SCAN", "program": "dft", "energy_above_hull_meV_per_atom": 58, "band_gap_eV": 0.83, "magnetic_order": "ferromagnetic", "kind_of_order_is_decided_in_this_method": false}, "notes_on_the_results": {"notes": ["Both edges belong to the majority spin.", "The remaining notes are on the crystal's structure and ground state.", "Its Eu has a moment of about 6 μB, which marks it as trivalent, or nearly so. The real trivalent ion has no moment in its ground state, since its orbital moment, which is left out here, cancels its spin. r²SCAN also puts its one empty majority-spin 4f level at or just above the Fermi level, which closes any real gap or makes it far too narrow.", "The magnetic order is undecided, since the lowest states are too close to rank with confidence.", "A distortion to a lower symmetry strains the crystal by up to 1.4% and shifts atoms by up to 0.01 Å, which is averaged out in the structure that is given."]}, "run_times": {"this_property": ["HSE06 single point (8 atoms, 4×4×4 k-mesh, spin-polarised): 14 s on 16 vCPUs (Intel Xeon)."]}}